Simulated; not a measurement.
{"formula": "Ag3AuS2", "space_group": "R32", "property": "effective masses", "method": {"name": "r²SCAN without spin–orbit coupling or phonons, as the bare bands' conductivity masses, averaged over each edge's carriers at 300 K", "program": "The DFT code and BoltzTraP2 26.3.1", "known_error": "In our tests against HSE06 with spin–orbit coupling, r²SCAN's mean masses were 8% off for the electrons of 12 semiconductors and 13% off for the holes of nine, which were mostly too light."}, "notes": ["A carrier's mass is the harmonic mean over directions.", "The distance to the next band is the least at one k-point, among the states within 0.1 eV of the edge.", "Coordinates of k are in the reciprocal axes of the conventional cell.", "The remaining notes are on the crystal's structure and ground state.", "r²SCAN puts Cu's and Ag's filled d levels too high, so such a compound's gap is typically 0.6 to 1.1 eV too narrow, and can close."], "values": {"electron_mass_mₑ": 0.53, "electron_masses_by_direction_mₑ": {"in the ab plane": 0.77, "along c": 0.33}, "electron_density_of_states_mass_mₑ": 1.3, "effective_density_of_conduction_states_at_300_K_per_cm3": 3.7e+19, "conduction_bottom_at": "near k = (0.11, 0, 0)", "distance_to_the_next_conduction_band_eV": 0.36, "hole_mass_mₑ": 0.9, "hole_masses_by_direction_mₑ": {"in the ab plane": 1.2, "along c": 0.61}, "hole_density_of_states_mass_mₑ": 1.6, "effective_density_of_valence_states_at_300_K_per_cm3": 4.9e+19, "valence_top_at": "near k = (0, 0, 0.63)", "distance_to_the_next_valence_band_eV": 0.43}, "structure": {"cell": {"a": 7.599, "c": 8.558}, "sites": [["Ag", "9d", 0.6073, 0, 0], ["Au", "3a", 0, 0, 0], ["S", "6c", 0, 0, 0.2684]], "relaxed_in": "r²SCAN", "starting_structure": "a calculated one from the Alexandria database"}, "ground_state": {"method": "r²SCAN", "program": "dft", "energy_above_hull_meV_per_atom": 21, "magnetic_order": "none"}, "notes_on_the_results": {"notes": ["The remaining notes are on the crystal's structure and ground state.", "Another structure of this formula, one from the Materials Project in space group I4_132, lies 15 meV per atom below the crystal."]}, "run_times": {"this_property": ["r²SCAN single point with band energies, 5 runs (6 atoms, 80 k-points): from 6 s (bands at 2 k-points) to 65 s (bands at 249 k-points) on 4 vCPUs, summing to 2.6 min.", "r²SCAN single point with band energies, 2 runs (6 atoms, 80 k-points, bands at 320 k-points): 15 to 21 s each on 16 vCPUs.", "BoltzTraP2, band interpolation and Boltzmann transport (6 atoms, 5 bands, 614 irreducible k-points): 39 s on 4 vCPUs (Intel Xeon).", "Together these used 23 vCPU-minutes."]}}